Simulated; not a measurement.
{"formula": "MnB4O7", "space_group": "Cmcm", "property": "lattice thermal conductivity", "of": {"temperature_K": 300}, "method": {"name": "the phonons' Boltzmann equation with three-phonon, four-phonon and isotope scattering but none by spins, and wave-like tunnelling between branches, on forces from r²SCAN+U", "program": "The DFT code, phono3py 4.13 and FourPhonon 1.3, with our own scripts for the force constants", "known_error": "In our test of r²SCAN near 300 K on 44 crystals that are bonded in three dimensions, it lay typically 13% above single crystals' measured values and 50% above polycrystals', and one in ten was off by a factor of 2. None of those was a metal or a magnet, or held hydrogen."}, "notes": ["The crystal is taken as perfectly ordered, and any mixing of its elements on one kind of site, as in a solid solution, would usually lower the conductivity, and greatly if their masses differ widely.", "The conductivity is a mean over directions, for the perfect lattice as it is at 0 K, whether or not that survives to this temperature.", "The force constants were fitted to the forces in 30 randomly displaced supercells, with Born charges found by perturbation theory with PBEsol+U, on the crystal as relaxed in that, with a U of 3.9 eV on Mn.", "The strongest bonds set the cubic forces' share, which says little of a loosely held atom.", "The carriers' medians are weighted by the heat that each mode carries, and that of the free path needn't be the product of the other two. These medians follow whichever modes still carry the heat, so more scattering can raise them.", "Branches are counted from the lowest at each wavevector.", "The phonons' mesh has 294 wavevectors, and a listed mode's share of the heat is that of all its equivalent wavevectors together. The modes nearest Γ also stand for the longer waves that the mesh misses, so their shares, and those of the lowest frequencies, depend on the mesh.", "Tunnelling between branches is in the conductivity, and is left out of the shares of the heat and of the medians.", "The grains' walls are taken to scatter every phonon. The values by axis within one grain have the bulk crystal's tunnelling.", "An element's sites are numbered in the order in which the structure lists them.", "The heat capacity and the diffusivity too are the vibrations' alone.", "Wavevectors q are in the reciprocal axes of the conventional cell.", "The remaining notes are on the crystal's structure and ground state.", "A real form can lie above another if it is made at high pressure or temperature. DFT can also misrank two forms, as r²SCAN puts rutile above anatase, and hcp Co above bcc.", "In our tests on oxides of divalent Mn or Ni, the gap in r²SCAN with a U was mostly too narrow, by up to 1.8 eV.", "r²SCAN+U can choose the wrong magnetic order, or give one to a crystal that really has none."], "values": {"conductivity_W_per_m_K": 24, "conductivity_by_axis_W_per_m_K": {"a": 23, "b": 25, "c": 25}, "isotopically_pure_conductivity_W_per_m_K": 24, "conductivity_in_100_nm_grains_W_per_m_K": 12, "conductivity_by_axis_within_one_100_nm_grain_W_per_m_K": {"a": 11, "b": 11, "c": 13}, "frequency_below_which_heat_is_carried_in_100_nm_grains_cm-1": {"50%": 138, "90%": 431}, "percent_of_heat_by_the_lowest_three_branches_in_100_nm_grains": 64, "lattice_thermal_diffusivity_mm2_per_s": 9.0, "isochoric_heat_capacity_MJ_per_m3_K": 2.7, "heat_carriers": {"median_free_path_nm": 130, "median_speed_km_per_s": 5.2, "median_lifetime_ps": 19, "percent_of_heat_capacity_that_carries_half_the_heat": 0.6}, "frequency_below_which_heat_is_carried_cm-1": {"50%": 106, "90%": 292}, "percent_of_heat_by_frequency_cm-1": {"0 to 50": 8, "50 to 100": 37, "100 to 150": 32, "150 to 200": 7, "200 to 250": 3, "250 to 300": 4, "300 to 350": 3, "350 to 400": 1, "400 to 450": 1, "over 450": 4}, "percent_of_heat_by_branch": {"1": 28, "2": 32, "3": 22, "4": 0, "5": 0, "6": 0, "7 to 72": 17}, "modes_that_carry_the_most_heat": [{"branch": 2, "at": "q = (0, 1/7, 0)", "equivalent_wavevectors": 2, "frequency_cm-1": 45, "speed_km_per_s": 6.2, "lifetime_ps": 160, "percent_of_heat": 5.1}, {"branch": 3, "at": "q = (1/3, 0, 0)", "equivalent_wavevectors": 2, "frequency_cm-1": 106, "speed_km_per_s": 9.8, "lifetime_ps": 31, "percent_of_heat": 4.0}, {"branch": 2, "at": "q = (0, 0, 1/7)", "equivalent_wavevectors": 2, "frequency_cm-1": 58, "speed_km_per_s": 6.1, "lifetime_ps": 85, "percent_of_heat": 3.8}, {"branch": 1, "at": "q = (1/3, 1/7, 0)", "equivalent_wavevectors": 4, "frequency_cm-1": 68, "speed_km_per_s": 5.3, "lifetime_ps": 61, "percent_of_heat": 3.6}, {"branch": 3, "at": "q = (0, 1/7, 0)", "equivalent_wavevectors": 2, "frequency_cm-1": 69, "speed_km_per_s": 9.4, "lifetime_ps": 45, "percent_of_heat": 3.4}, {"branch": 3, "at": "q = (1/3, 1/7, 0)", "equivalent_wavevectors": 4, "frequency_cm-1": 122, "speed_km_per_s": 8.9, "lifetime_ps": 18, "percent_of_heat": 3.1}, {"branch": 2, "at": "q = (1/3, 1/7, 1/7)", "equivalent_wavevectors": 8, "frequency_cm-1": 90, "speed_km_per_s": 5.2, "lifetime_ps": 30, "percent_of_heat": 3.0}, {"branch": 3, "at": "q = (0, 1/7, 1/7)", "equivalent_wavevectors": 4, "frequency_cm-1": 116, "speed_km_per_s": 9.0, "lifetime_ps": 19, "percent_of_heat": 2.9}], "heat_capacity_weighted_anharmonic_linewidth_percent_of_frequency": 0.85, "cubic_forces_at_classical_thermal_displacements_percent_of_harmonic": 10, "four_phonon_percent_of_heat_carrying_phonons_scattering": 3, "tunnelling_percent_of_conductivity": 2}, "structure": {"cell": {"a": 10.888, "b": 6.65, "c": 5.191}, "sites": [["Mn", "4c", 0, 0.2223, 0.25], ["B", "8e", 0.293, 0, 0], ["B", "8g", 0.1194, 0.7966, 0.25], ["O", "4c", 0, 0.9015, 0.25], ["O", "8g", 0.2156, 0.9737, 0.25], ["O", "16h", 0.1331, 0.3223, 0.5234]], "relaxed_in": "r²SCAN+U (U = 1.7 eV on Mn)", "starting_structure": "a calculated one from the Materials Project"}, "ground_state": {"method": "r²SCAN+U", "program": "dft", "energy_above_hull_meV_per_atom": 31, "magnetic_order": "antiferromagnetic"}, "notes_on_the_results": {"notes": ["The forces are those of the antiferromagnetic state that was calculated, at 0 K. Its spins then have less symmetry than the crystal, so the fit averages the force constants over their domains, and misses the harmonic forces by 0.3%. Heat that the spins carry is left out, and so is their scattering of phonons. That scattering would lower the lattice's part, above all where the spins are disordered. In our test at 300 K, MnF₂, MnO and MnTe, and NiO and Fe₂O₃ with a U, came out at 0.7 to 1.4 times their measured conductivities, but Cr₂O₃ at 3.4 times.", "The conductivity would be 3% higher without four-phonon scattering, and 1% lower in the relaxation-time approximation.", "Our own correction for the longest sound waves, which phono3py's mesh samples poorly, gives 18% of the conductivity.", "Tunnelling isn't calculated again for the mean values without four-phonon scattering, with one isotope of each element and in grains, but is held at 0.58 W/(m K).", "By the fitted force constants, the lowest optical mode at Γ is 165 cm⁻¹, moving the atoms mostly along a, with 73% of its kinetic energy on Mn and 22% on O (16% on O3); and the lowest mode of the waves that double the cell, at the zone-boundary point q = (1, 0, 0), is 136 cm⁻¹, with 61% of its kinetic energy on O (37% on O3 and 22% on O2), 21% on B (13% on B1) and 18% on Mn.", "A separate calculation of its harmonic spectrum, by frozen waves, found no imaginary mode at its own wavevectors.", "The remaining notes are on the crystal's structure and ground state.", "The crystal lies 31 meV per atom above another structure of this formula, one from the Materials Project in space group Pbca."]}, "run_times": {"this_property": ["Drawing of randomly displaced supercells: 4 s on 4 vCPUs (Intel Xeon).", "r²SCAN+U single point, 34 runs (spin-polarised): from 16 s (144 atoms, 2 k-points) to 1.8 min (240 atoms, 6 k-points) on 16 vCPUs (AMD EPYC), summing to 22 min.", "PBEsol+U single point, 2 runs (48 atoms, spin-polarised): 9 s (32 k-points) and 22 s (108 k-points) on 16 vCPUs (AMD EPYC).", "PBEsol+U relaxation (48 atoms, 32 k-points, spin-polarised, 5 steps): 17 s on 16 vCPUs (AMD EPYC).", "PBEsol+U single point with band energies, 2 runs (48 atoms, 108 k-points, spin-polarised): 35 s (bands at 30 k-points) and 43 s (bands at 45 k-points) on 16 vCPUs (AMD EPYC).", "PBEsol+U DFPT permittivity and Born charges with their ground state (48 atoms, 30 k-points, spin-polarised): 8.2 min on 16 vCPUs (AMD EPYC).", "phono3py and FourPhonon, phonon Boltzmann transport with three-phonon scattering and randomly sampled four-phonon processes, after a fit of force constants to given forces (24 atoms, 294 three-phonon q-points): 5.6 min on 16 vCPUs (AMD EPYC).", "Together these used 10 vCPU-hours."]}}